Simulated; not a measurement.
{"material": "amorphous B₄₀Mo₃₇W₁₃N₁₀", "nominal_atomic_percent": {"B": 40.0, "Mo": 37.0, "N": 10.0, "W": 13.0}, "how_its_cells_were_made": "The learned potential PET-MAD-S 1.6 cooled 6 melts of about 100 atoms (starting temperature 3700 to 4400 K) at 100 to 120 K/ps, with its pressure corrected to DFT's, to 45% of their starting temperature, and then to 300 K in a few ps. VASP, in r²SCAN at one k-point, without spin, then relaxed each glass's atoms and volume at 0 K. Springs keep nitrogen atoms from pairing while a cell is hot, so a real melt might lose that nitrogen as gas. So fast a quench leaves more disorder than a real glass has, and the composition may really crystallise or unmix.", "cell": "Number 3 of 6. One cell's values scatter about the glass's.", "atoms_in_the_cell": {"B": 40, "Mo": 37, "N": 10, "W": 13}, "structure": {"method": "A learned potential's quench, relaxed in r²SCAN by VASP.", "cubic_cell_side_angstrom": 10.373, "positions_angstrom": {"B": [[7.9, 7.1, 3.48], [10.29, 6.73, 8.54], [1.94, 8.54, 1.36], [6.23, 8.58, 9.65], [2.17, 5.46, 1.71], [6.64, 10.21, 9.02], [2.17, 6.97, 0.63], [3.9, 1.01, 9.56], [3.75, 5.46, 8.02], [8.93, 4.41, 3.91], [7.51, 4.19, 6.94], [4.95, 6.28, 1.72], [8.59, 2.8, 7.09], [5.5, 4.17, 4.24], [5.05, 8.61, 2.7], [9.98, 5.76, 4.07], [7.43, 9.6, 0.17], [4.13, 3.84, 8.63], [10.19, 10.19, 9.28], [3.34, 1.12, 0.79], [9.63, 6.22, 0.88], [6.09, 6.78, 6.32], [8.69, 8.73, 1.0], [2.78, 0.57, 4.9], [4.22, 0.86, 4.09], [1.81, 7.39, 4.66], [5.71, 4.92, 0.88], [8.85, 6.93, 7.37], [4.03, 5.0, 4.78], [5.3, 8.34, 6.29], [2.46, 3.89, 1.05], [1.63, 8.76, 3.61], [7.26, 6.04, 7.54], [9.2, 5.43, 2.38], [6.7, 3.33, 1.19], [0.17, 1.68, 2.92], [8.59, 8.5, 2.74], [5.4, 10.25, 3.25], [0.22, 3.38, 9.08], [8.94, 2.8, 8.9]], "Mo": [[5.62, 0.43, 6.08], [0.22, 8.05, 10.35], [2.45, 2.13, 2.57], [6.76, 7.72, 1.61], [5.33, 10.35, 0.68], [8.56, 2.77, 2.44], [6.9, 8.9, 4.46], [9.06, 0.56, 4.79], [5.55, 6.63, 4.14], [5.6, 2.11, 2.94], [4.17, 8.0, 0.44], [4.7, 2.87, 0.4], [7.38, 1.69, 10.2], [5.29, 6.94, 8.38], [8.04, 5.93, 5.43], [0.55, 4.0, 2.41], [6.45, 4.49, 9.18], [5.46, 1.87, 8.38], [3.61, 2.78, 5.04], [7.01, 5.09, 2.68], [8.14, 6.96, 9.62], [7.27, 8.65, 7.43], [0.83, 0.92, 7.49], [9.96, 8.76, 7.72], [4.01, 4.45, 2.62], [1.92, 4.34, 7.67], [3.21, 7.1, 2.89], [3.74, 5.41, 10.24], [0.68, 2.6, 4.94], [7.63, 0.11, 2.27], [9.39, 4.79, 7.85], [1.84, 5.02, 4.54], [8.75, 4.33, 0.28], [7.3, 3.23, 4.94], [3.9, 9.04, 4.74], [0.12, 9.73, 2.24], [2.25, 2.6, 9.65]], "N": [[7.48, 1.61, 3.72], [2.01, 1.37, 5.78], [9.56, 1.9, 6.42], [9.55, 1.08, 1.88], [10.33, 9.78, 5.86], [7.52, 10.27, 6.07], [0.58, 4.29, 6.19], [2.46, 9.61, 8.04], [5.34, 2.39, 6.35], [7.09, 5.66, 0.54]], "W": [[1.78, 9.05, 6.25], [2.08, 10.06, 9.94], [3.58, 6.73, 6.12], [10.23, 1.64, 10.36], [0.53, 6.43, 6.32], [0.59, 6.9, 2.45], [2.27, 7.32, 8.5], [5.35, 4.48, 6.57], [4.47, 9.53, 8.26], [9.83, 8.19, 4.6], [8.48, 0.75, 7.99], [0.94, 5.29, 10.1], [3.19, 10.01, 2.36]]}}, "density": {"method": "The volume that VASP's r²SCAN gave after the learned potential's quench.", "known_error": "Against 31 measured amorphous metals it was 3% high on average, and its root-mean-square error in a change was 9%.", "g_per_cm3": 9.69}, "resistivity": {"method": "Calculated by the Kubo–Greenwood formula, in r²SCAN without spin, by our plane-wave PAW DFT code, at 500 eV on a shifted 3×3×3 mesh. The formula's delta function is broadened to a half-width of 0.1 eV at 1/e of its height. The conductivity is averaged over the axes. The structure is VASP's relaxed one, with no thermal motion, so the temperature enters only by the Fermi function. Spin–orbit coupling, localisation beyond the cell, and a real sample's impurities, voids and surfaces are left out.", "known_error": "It narrowly missed our bar on 93 measured amorphous metals with under 40% of Mn, Fe and Co. It was about 10% low on average, and the root-mean-square error of the logarithm was 26% (32% among films), against 53% for one constant. By a split made afterwards, the 71 that are based on transition metals give 21% against 28%, with 83% of clearly different pairs in the right order, where our bar is 85%. All ten that measure over 300 µΩ cm came out at 0.4 to 0.7 of that. Only one of the 93 held nitrogen, and none was a boride or phosphide of an early transition metal.", "cautions": ["Some of these results are doubtful; see the notes after them."], "at_300_k_microohm_cm": 158.0, "at_other_broadenings_microohm_cm": {"0.05 eV": 153.0, "0.2 eV": 165.0, "0.4 eV": 162.0}, "notes_on_the_results": {"cautions": ["In this cell, the program found no broadening at which the conductivity is level at 300 K.", "Among the checked alloys that were calculated at 100 to 200 µΩ cm, one constant did as well as this method (22%), so a small difference from another such alloy may not be real."]}}, "density_of_states": {"method": "Our sums over the same levels, in r²SCAN without spin, by our plane-wave PAW DFT code, each broadened by exp(−x²/s²) with s = 0.15 eV, and counting both spins.", "known_error": "It wasn't checked against measurements. A measured Sommerfeld coefficient is larger than the bare one, by the electrons' coupling to vibrations and spins.", "at_the_fermi_level_per_ev_and_atom": 0.41}, "run_times": ["r²SCAN ground state and Kubo–Greenwood sums in our DFT code (100 atoms): 97 s on 16 vCPUs (AMD EPYC)."]}